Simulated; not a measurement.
{"formula": "Nd2AuP2O", "space_group": "C2/m", "property": "orbital make-up of the electronic states", "method": {"name": "r²SCAN, with Löwdin's projections of the states", "program": "our DFT code", "known_error": "In our tests on 61 crystals, our DFT code and VASP agreed within 0.05 eV on a centre and 1 point on a share nine times in ten, but another choice of orbitals often changes a share by 10 to 60% of itself, and typically moves a centre by 0.1 eV, or by 0.3 for an early metal's d and 0.7 for a metal's p."}, "notes": ["Our DFT code projects the states on free atoms' orbitals, made orthogonal by Löwdin's method, and our own script averages over energy, so counts and shares are approximate.", "A shell's centre is the mean energy of the middle 80% of its filled states, over all its element's atoms, and its marks are the means around their 10% and 90% points. Its count includes its share of the bonds, so a formally empty shell has one too.", "What a shell has below the lowest energy that is counted, as in the 2s bands of N, O and F, is left out, so its count can be short.", "Energies are from the Fermi level, and states are counted down to −12 eV. A shell may have gaps between its marks, so its centre is a mean and needn't be a level. Weight in a distant band can pull a mark far out, and the centre too.", "Densities of states are of both spins, and are converged to about 5%, except beside narrow peaks and in dips. Those at the Fermi level are averaged over about 0.1 eV, so beside a steep edge they take in its tail.", "The rest of the states lies in shells that aren't named, such as most elements' outer s, or in no orbital, as between the atoms. Most metals' empty p shells aren't projected on, so their neighbours' counts and shares take in part of that weight.", "The d shell of Nd is wide enough to take in part of the neighbours' states, so its weight in the filled states and at the Fermi level can be too high.", "These states are calculated without spin–orbit coupling, which would split Au 5d.", "The remaining notes are on the crystal's structure and ground state.", "Nd is calculated as trivalent, with its 4f electrons held in the core, so their moment and levels are left out. Its PAW file is pslibrary's, regenerated with an added f projector that was set by agreement with VASP.", "The ground state's values with spin–orbit coupling are our DFT code's without it, plus the changes that VASP finds in r²SCAN, since our DFT code can't add it with our PAW files that hold 4f electrons in the core."], "caution": "The crystal's structure or ground state is in some doubt; see the notes after the results.", "values": {"filled_shells": {"Nd 5d": {"electrons_per_atom": 1.7, "centre_eV": -3.97, "lower_mark_eV": -7.7, "upper_mark_eV": -1.4}, "Au 5d": {"electrons_per_atom": 9.5, "centre_eV": -5.7, "lower_mark_eV": -6.9, "upper_mark_eV": -3.7}, "P 3p": {"electrons_per_atom": 3.8, "centre_eV": -3.55, "lower_mark_eV": -6.6, "upper_mark_eV": -1.3}, "O 2p": {"electrons_per_atom": 4.8, "centre_eV": -4.58, "lower_mark_eV": -5.5, "upper_mark_eV": -3.4}}, "states_at_the_fermi_level_per_eV_per_atom": 0.065, "mean_states_per_eV_per_atom_in_ranges_from_the_fermi_level": {"−1.5 to 0 eV": 0.2, "−0.3 to 0 eV": 0.039, "0 to 0.3 eV": 0.12, "0 to 1.5 eV": 0.22}, "shares_at_the_fermi_level_percent": {"Nd 5d": 48, "P 3p": 29, "Au 5d": 7, "O 2p": 2, "the rest": 15}, "states_at_the_fermi_level_per_eV_per_atom_of_its_element": {"Nd 5d": 0.093, "Au 5d": 0.026, "P 3p": 0.056, "O 2p": 0.007}}, "structure": {"cell": {"a": 15.27, "b": 4.225, "c": 9.926, "beta": 130.83}, "sites": [["Nd", "4i", 0.1326, 0, 0.3132], ["Nd", "4i", 0.1751, 0, 0.7327], ["Au", "4i", 0.4133, 0, 0.1266], ["P", "4i", 0.1456, 0, 0.0261], ["P", "4i", 0.4506, 0, 0.5459], ["O", "4i", 0.2792, 0, 0.631]], "relaxed_in": "r²SCAN", "starting_structure": "a measured one from the Crystallography Open Database"}, "ground_state": {"method": "r²SCAN", "program": "our DFT code", "energy_above_hull_meV_per_atom": 0, "magnetic_order_without_4f_moments": "none"}, "notes_on_the_results": {"notes": ["Within 1.5 eV of the Fermi level the density of states, per eV and atom and averaged over about 0.1 eV, is highest (0.63) at the upper end of that range. Within 1.5 eV of the Fermi level it is lowest (0.036) at −0.20 eV.", "The remaining notes are on the crystal's structure and ground state.", "The ground state's bands, in r²SCAN, touch or overlap only slightly, and that functional can close a real gap."]}, "run_times": {"this_property": ["Our DFT code, r²SCAN single point with density of states (12 atoms, 9×9×9 k-mesh, 17×17×17 k-mesh for the density of states): 97 s on 16 vCPUs (AMD EPYC)."]}}